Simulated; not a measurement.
{"formula": "CoPdO2", "space_group": "R-3m", "property": "relaxed structure and ground state", "method": {"name": "PBE0", "program": "dft", "in_general": "The crystal is relaxed with density functional theory in a plane-wave PAW code, using PBE0, a hybrid functional with a quarter of exact exchange, with spin. DFT starts from a learned potential's guess (PET-MAD or PET-OMat) where that lies near the starting structure, and from the starting structure too where the guess goes far. A few collinear magnetic orders are tried wherever a moment survives, and the relaxation keeps the starting symmetry unless such an order lowers it. All this is at 0 K, for perfectly ordered crystals, without zero-point energy, spin–orbit coupling, a Hubbard U or long-range dispersion forces. Here r²SCAN relaxes each crystal first and searches its magnetic orders. PBE0 then relaxes it again on a coarser k-mesh, and its energy is corrected to the usual mesh by the change that r²SCAN shows between the two. In HSE06, where we tested it, that leaves an error of about 2 meV per atom in an insulator, and up to 20 in a metal. Where both functionals give a crystal no moments and a gap of over 0.15 eV, and r²SCAN shows that the coarser mesh displaces its structure, that is corrected in the same way.", "caveats": ["The hcp Co that was compared keeps the crystal's symmetry. In our tests in HSE06, a state of its d orbitals with lower symmetry lay up to 0.11 eV per atom below that, though still above fcc Co."]}, "notes": ["PBE0 began from r²SCAN's result, and ran on a coarser k-mesh. Its energy is corrected to the usual mesh by the change that r²SCAN shows between the two, which in a metal leaves it uncertain by 5 to 20 meV per atom.", "The hcp Co that was compared keeps the crystal's symmetry. In our tests in HSE06, a state of its d orbitals with lower symmetry lay up to 0.11 eV per atom below that, though still above fcc Co."], "structure": {"cell": {"a": 2.829, "c": 17.608}, "sites": [["Co", "3a", 0, 0, 0], ["Pd", "3b", 0, 0, 0.5], ["O", "6c", 0, 0, 0.3873]], "relaxed_in": "PBE0", "starting_structure": "a calculated one from the Materials Project", "before_relaxation": {"space_group": "R-3m", "cell": {"a": 2.863, "c": 17.873}, "sites": [["Co", "3a", 0, 0, 0], ["Pd", "3b", 0, 0, 0.5], ["O", "6c", 0, 0, 0.3875]]}}, "values": {"volume_Å3_per_atom": 10.17, "density_g_per_cm3": 8.06, "formation_energy_eV_per_atom": -1.054, "band_gap_eV": 0.0, "magnetic_order": "none"}, "notes_on_the_results": {"notes": ["Relaxed CoPdO₂: space group R-3m, 4 atoms in the primitive cell, 10.17 Å³ per atom, 8.06 g/cm³", "Neighbours: Co has 6 O at 1.89 Å [CoO₆ octahedron, angles 83 to 97°]. Pd has 2 O at 1.98 Å (180° apart) and 6 Pd at 2.83 Å. O has 3 Co at 1.89 Å and 1 Pd at 1.98 Å. The shortest Co–Co distance is 2.83 Å and Co–Pd 3.36 Å.", "Formation energy: −1.054 eV per atom, from ferromagnetic fcc Co (space group Fm-3m; PBE0 puts this form 130 meV per atom lower than hcp Co), fcc Pd (space group Fm-3m, ferromagnetic in the lowest state that our search found in PBE0, unlike the real metal) and O₂ molecules.", "Magnetism: no moments. No lower state with moments came from a search in r²SCAN, or from a start with high spins in PBE0.", "r²SCAN had relaxed the crystal to 10.23 Å³ per atom.", "Band gap (PBE0): none, so it is a metal."]}, "run_times": {"this_calculation": ["r²SCAN single point, 15 runs: from 4 s (4 atoms, 400 k-points, spin-polarised, light settings) to 14 s (8 atoms, 200 k-points, spin-polarised, light settings) on 4 vCPUs, summing to 2.2 min.", "r²SCAN relaxation, 7 runs (4 atoms): from 6 s (1,323 k-points, spin-polarised, 6 steps) to 56 s (6,125 k-points, spin-polarised, 7 steps) on 16 vCPUs, summing to 2.4 min.", "r²SCAN relaxation (4 atoms, 800 k-points, spin-polarised, 6 steps): 16 s on 4 vCPUs (Intel Xeon).", "PBE0 single point, 4 runs (4 atoms, 675 k-points): from 39 s to 2.6 min (spin-polarised) on 16 vCPUs, summing to 5.5 min.", "PBEsol+U single point, 2 runs (4 atoms, 50 k-points, spin-polarised): 3 to 4 s each on 4 vCPUs (AMD EPYC).", "PBEsol+U search for the lowest filling of the orbitals (4 atoms, 50 k-points, spin-polarised, light settings): 3 s on 4 vCPUs (AMD EPYC).", "PBE0 relaxation (4 atoms, 675 k-points, 4 steps): 1.9 min on 16 vCPUs (AMD EPYC).", "Together these used 2.8 vCPU-hours."]}}